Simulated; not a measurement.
{"formula": "Ga2O3", "space_group": "R-3c", "property": "a dopant's or impurity's charge states, levels and formation energy", "of": {"defect": "Nb on Ga's site"}, "series": ["Guests on Ga's site in Ga2O3 (R-3c)", "Nb on Ga's site in different crystals"], "results": {"r²SCAN": {"method": {"name": "r²SCAN supercell at one k-point, searched from several starting structures in PBEsol, corrected for its size, and set against HSE06's band edges, with the energies of the states that are stable or nearly so from a larger supercell of 190 atoms", "program": "VASP 6.6.1 for the supercells and the alignment of the band edges, and our DFT code for the host's permittivities, gap in HSE06 and competing phases, with our own scripts for the search, the relaxations and the size correction", "known_error": "As it's run here, against 33 measured levels of 4d and 5d metals on a site (21 in Si or Ge), this method was 0.18 eV off on average, or 14% of the gap (35% at worst), and mostly too high, where guessing mid-gap is 26% off. Any that it didn't find in the gap (5) count as at its edge. That passed our mark. The tests of the method as it's run here weren't blind: the calculation, and our rules for which values count, were refined after results on those cases had been seen, though nothing was fitted to them. Formation energies were checked only for 8 interstitial 3d metals in Si, and were 0.43 eV (16%) from measured ones on average, and mostly too low.", "formation_energies": "They are VASP's, all lowered by 0.01 eV, which is our DFT code's difference from it on single points at a charge of +2, each with its own elements. That is because VASP's PAW files here are lighter."}, "values": {"host_band_gap_in_HSE06_eV": 4.64, "stable_charges": [2, 1], "further_charges_may_be_stable": true, "transition_levels": [{"charges": "+2/+1", "above_valence_band_eV": null, "below_conduction_band_eV": null}], "formation_energy_with_fermi_level_at_valence_band_top_eV": {"+2": -6.0, "+1": null}, "formation_energy_with_fermi_level_in_mid_gap_eV": -1.37, "growth_for_these_energies": {"favours_the_defect": "most", "chemical_potentials_from_elements_at_0_K_eV": {"Nb": -1.88, "Ga": -0.17}, "in_equilibrium_with": ["solid GaO from our own calculations", "solid GaNbO₄ from the Materials Project"]}, "unpaired_electrons": {"+2": 0, "+1": 1}}, "bader_charges": {"method": "Bader's partition of r²SCAN's density in our DFT code, on VASP's structures and spins, in units of e. They are usually much smaller than formal charges.", "by_the_cell's_charge": {"+2": {"guest": 2.89, "atom_that_it_replaces": 2.01, "nearest_neighbours": [{"element": "O", "count": 6, "mean_charge": -1.28, "in_the_perfect_crystal": -1.34}]}}}, "second_code": {"method": "Our DFT code repeated the stable states in r²SCAN as single points on VASP's structures and spins, with its own PAW files and its own energies of the elements. It then searched each for a lower electronic state, with the spin free and the atoms held. The structures, the band edges, any change in a larger supercell and any hydrogen-like estimate are taken from the first calculation, so those aren't checked. For a localised carrier only the closed shell at its structure was repeated, since its energy is taken from that.", "formation_energy_from_the_elements_in_mid_gap": {"VASP_eV": -3.06, "dft_eV": -3.08, "difference_as_percent": -0.5}, "search_by_charge": {"+2": "It found no state more than 0.05 eV lower."}}}, "HSE06": {"method": {"name": "HSE06 supercell at one k-point, with the atoms relaxed from where r²SCAN left them after a search in PBEsol, and corrected for its size, with r²SCAN's changes of energy in a larger supercell of 190 atoms", "program": "Our DFT code, after the semilocal runs in VASP 6.6.1, with our own scripts for the search, the relaxations and the size correction", "known_error": "As it's run here, against 33 measured levels of 4d and 5d metals on a site (21 in Si or Ge), this method was 0.12 eV off on average, or 10% of the gap (32% at worst), and mostly too high, where guessing mid-gap is 26% off. Any that it didn't find in the gap (6) count as at its edge. That passed our mark. The tests of the method as it's run here weren't blind: the calculation, and our rules for which values count, were refined after results on those cases had been seen, though nothing was fitted to them."}, "values": {"host_band_gap_eV": 4.64, "stable_charges": [2, 1, 0], "further_charges_may_be_stable": true, "transition_levels": [{"charges": "+2/+1", "above_valence_band_eV": 3.76, "below_conduction_band_eV": 0.88}, {"charges": "+1/0", "above_valence_band_eV": 4.61, "below_conduction_band_eV": 0.03}], "capture_of_a_carrier": {"charge_before": 1, "captures": "hole", "zero_phonon_line_eV": 3.76, "relaxation_energy_eV": 1.12, "mean_phonon_energy_meV": 78, "huang_rhys_factor": 14.5, "classical_barrier_to_nonradiative_capture_eV": 1.55, "emission_peak_if_radiative_eV": 2.64, "emission_width_at_300_K_eV": 0.73}}}, "DD-RSH-CAM": {"method": {"name": "DD-RSH-CAM supercell at one k-point, with the atoms relaxed from where r²SCAN left them after a search in PBEsol, and corrected for its size, with r²SCAN's changes of energy in a larger supercell of 190 atoms", "program": "Our DFT code, after the semilocal runs in VASP 6.6.1, with our own scripts for the search, the relaxations and the size correction", "known_error": "As it's run here, against 31 measured levels of 4d and 5d metals on a site (21 in Si or Ge), this method was 0.17 eV off on average, or 13% of the gap (32% at worst), and mostly too high, where guessing mid-gap is 25% off. Any that it didn't find in the gap (6) count as at its edge. That passed our mark. It gave no value for 2 more. The tests of the method as it's run here weren't blind: the calculation, and our rules for which values count, were refined after results on those cases had been seen, though nothing was fitted to them."}, "values": {"host_band_gap_eV": 5.89, "stable_charges": [2, 1, 0], "further_charges_may_be_stable": true, "transition_levels": [{"charges": "+2/+1", "above_valence_band_eV": 4.49, "below_conduction_band_eV": 1.4}, {"charges": "+1/0", "above_valence_band_eV": 5.37, "below_conduction_band_eV": 0.52}], "capture_of_a_carrier": {"charge_before": 1, "captures": "hole", "zero_phonon_line_eV": 4.49, "relaxation_energy_eV": 1.21, "mean_phonon_energy_meV": 79, "huang_rhys_factor": 15.3, "classical_barrier_to_nonradiative_capture_eV": 2.23, "emission_peak_if_radiative_eV": 3.28, "emission_width_at_300_K_eV": 0.76}}}}, "agreement": "The functionals r²SCAN, HSE06 and DD-RSH-CAM agree that this defect can turn positive (a donor level), but not on its charges: in r²SCAN it is stable at a charge of +2 and +1; in HSE06 and DD-RSH-CAM at +2, +1 and 0. A level counts here however deep it is, and needn't dope the crystal. In r²SCAN a state at a disputed charge isn't counted, so that difference may not be real. Further charges may be stable in each. Of the levels that can be compared, (+1/0) differs most: HSE06 and DD-RSH-CAM put it 99% and 91% of the way up their gaps, and differ by 8% of the gap. Levels that aren't settled in r²SCAN are left out of this comparison, and may differ more. These results aren't independent: the hybrids start from r²SCAN's structures and spins, or from each other's, and try no other charge, and r²SCAN takes HSE06's band edges.", "formation_energy_from_the_elements_in_mid_gap": {"about": "The guest comes from its element at 0 K, and any atom that it replaces returns to its own, so no compound limits their chemical potentials. The Fermi level is in the middle of HSE06's gap, and each method has its own lowest charge there. The elements have r²SCAN's structures and magnetic orders in each method, but for weak moments and moves worth under 0.05 eV, and any change that r²SCAN found in a larger supercell is added in each. Unless it's noted otherwise, the r²SCAN and rev-vdW-DF2 values are VASP's, shifted by our DFT code's difference from it on single points in r²SCAN. The HSE06 value comes from the same code and supercells as its levels, with no dispersion forces. The rev-vdW-DF2 value comes from single points in VASP on r²SCAN's structures and spins, at each charge within 0.5 eV of the lowest in r²SCAN. HSE06's and rev-vdW-DF2's formation energies haven't been checked against measurements. HSE06's value rests on elemental Nb, and a hybrid is poorly suited to a metal with partly filled d bands.", "r²SCAN": {"program": "VASP, shifted towards our DFT code", "charge": 2, "energy_eV": -3.08}, "HSE06": {"program": "our DFT code", "charge": 2, "energy_eV": -3.09, "by_charge_with_fermi_level_at_valence_band_top_eV": {"+2": -7.73, "+1": -3.97, "0": 0.64}}, "rev-vdW-DF2": {"program": "VASP, shifted towards our DFT code", "charge": 2, "energy_eV": -2.97}, "agreement": {"on_the_sign": "they agree", "spread_eV": 0.12, "spread_as_percent_of_the_mean_size": 4}}, "explaining_quantities": {"about": "These are for the first supercell, and the charges that came out stable, except those whose energy is only an estimate. Each functional relaxes from the last one's structure, and stops once it's predicted to gain under 8 meV more (16 in r²SCAN, after its first step), so distances may be a few hundredths of an Å off its own minimum, or still the last one's. One k-point can split bonds that should be equal, by as much as 6% for a soft centre in a narrow gap, and so a splitting of that size doesn't show a real distortion. A guest's move off its site may be false too. Orbitals are Kohn–Sham ones at the supercell's one k-point, which misses the band edges, and count from that functional's own valence-band top with no correction for the cell's charge, so they aren't transition levels. The nearest atoms needn't all be bonded.", "host_band_edges_on_r²SCAN's_structure_with_the_mean_potentials_aligned": {"r²SCAN": {"valence_band_top_eV": 0.0, "conduction_band_bottom_eV": 3.54}, "HSE06": {"valence_band_top_eV": -0.8, "conduction_band_bottom_eV": 3.83}}, "host_static_permittivity_in_r²SCAN_principal_values": [12.3, 12.3, 18.1], "r²SCAN": {"moments_and_shares": "within VASP's atomic spheres", "nearest_atoms_of_the_replaced_atom_Å": {"O": [1.93, 1.93, 1.93, 2.07, 2.07, 2.07]}, "by_charge": {"+2": {"nearest_atoms_Å": {"O": [1.9, 1.9, 1.9, 2.09, 2.09, 2.09]}, "guest_off_its_site_Å": 0.0, "largest_move_of_a_host_atom_Å": 0.12, "the_cell's_moment_μB": 0, "highest_filled_orbital": {"eV": -0.17, "percent_on_the_guest": 0}, "lowest_empty_orbital": {"eV": 3.76, "percent_on_the_guest": 75}}, "+1": {"is_settled": false, "nearest_atoms_Å": {"O": [1.9, 2.0, 2.03, 2.1, 2.11, 2.13]}, "guest_off_its_site_Å": 0.06, "largest_move_of_a_host_atom_Å": 0.1, "percent_of_the_trapped_carrier_on_the_guest": 78}}}, "HSE06": {"moments_and_shares": "Hirshfeld's and Voronoi's, in our DFT code", "nearest_atoms_of_the_replaced_atom_Å": {"O": [1.93, 1.93, 1.93, 2.07, 2.07, 2.07]}, "by_charge": {"+2": {"nearest_atoms_Å": {"O": [1.89, 1.89, 1.89, 2.08, 2.08, 2.08]}, "guest_off_its_site_Å": 0.0, "largest_move_of_a_host_atom_Å": 0.13, "the_cell's_moment_μB": 0, "highest_filled_orbital": {"eV": -0.19, "percent_on_the_guest": 0}, "lowest_empty_orbital": {"eV": 5.07, "percent_on_the_guest": 60}}, "+1": {"nearest_atoms_Å": {"O": [1.9, 2.0, 2.04, 2.09, 2.11, 2.12]}, "guest_off_its_site_Å": 0.06, "largest_move_of_a_host_atom_Å": 0.1, "the_cell's_moment_μB": 1, "moment_on_the_guest_μB": 0.77, "highest_filled_orbital": {"eV": 3.31, "percent_on_the_guest": 65}, "lowest_empty_orbital": {"eV": 5.49, "percent_on_the_guest": 62}}, "0": {"nearest_atoms_Å": {"O": [2.07, 2.07, 2.08, 2.13, 2.14, 2.14]}, "guest_off_its_site_Å": 0.02, "largest_move_of_a_host_atom_Å": 0.14, "the_cell's_moment_μB": 2, "moment_on_the_guest_μB": 1.53, "highest_filled_orbital": {"eV": 4.11, "percent_on_the_guest": 67}, "lowest_empty_orbital": {"eV": 5.89, "percent_on_the_guest": 1}}}}, "DD-RSH-CAM": {"moments_and_shares": "Hirshfeld's and Voronoi's, in our DFT code", "nearest_atoms_of_the_replaced_atom_Å": {"O": [1.93, 1.93, 1.93, 2.07, 2.07, 2.07]}, "by_charge": {"+2": {"nearest_atoms_Å": {"O": [1.88, 1.89, 1.89, 2.07, 2.07, 2.07]}, "guest_off_its_site_Å": 0.0, "largest_move_of_a_host_atom_Å": 0.13, "the_cell's_moment_μB": 0, "highest_filled_orbital": {"eV": -0.2, "percent_on_the_guest": 0}, "lowest_empty_orbital": {"eV": 6.5, "percent_on_the_guest": 60}}, "+1": {"nearest_atoms_Å": {"O": [1.9, 2.01, 2.04, 2.08, 2.1, 2.11]}, "guest_off_its_site_Å": 0.06, "largest_move_of_a_host_atom_Å": 0.1, "the_cell's_moment_μB": 1, "moment_on_the_guest_μB": 0.79, "highest_filled_orbital": {"eV": 3.33, "percent_on_the_guest": 65}, "lowest_empty_orbital": {"eV": 6.94, "percent_on_the_guest": 61}}, "0": {"nearest_atoms_Å": {"O": [2.08, 2.08, 2.09, 2.14, 2.14, 2.14]}, "guest_off_its_site_Å": 0.0, "largest_move_of_a_host_atom_Å": 0.16, "the_cell's_moment_μB": 2, "moment_on_the_guest_μB": 1.55, "highest_filled_orbital": {"eV": 4.14, "percent_on_the_guest": 68}, "lowest_empty_orbital": {"eV": 7.21, "percent_on_the_guest": 1}}}}}, "structure": {"host": {"relaxed_in": "r²SCAN", "relaxed_by": "our DFT code", "cell": {"a": 4.986, "c": 13.444}, "sites": [["Ga", "12c", 0, 0, 0.1446], ["O", "18e", 0.3036, 0, 0.25]], "starting_structure": "a measured one from the Crystallography Open Database"}, "defect_in_r²SCAN": {"supercell_vectors_Å": [[-4.986, -8.635, 0.0], [-9.971, 0.0, 0.0], [-4.986, -2.878, -8.962]], "the_16_nearest_atoms_from_the_guest_by_charge_Å": {"+2": [["O", 0.92, 1.45, -0.82], ["O", -1.72, 0.08, -0.82], ["O", 0.8, -1.52, -0.82], ["O", 1.52, 0.03, 1.43], ["O", -0.79, 1.3, 1.43], ["O", -0.73, -1.34, 1.43], ["Ga", 0.0, 0.0, 2.95], ["Ga", -2.57, 1.5, 0.63], ["Ga", -0.02, -2.98, 0.63], ["Ga", 2.59, 1.48, 0.63], ["O", -1.48, -2.87, -0.82], ["O", 3.23, 0.15, -0.81], ["O", -1.75, 2.73, -0.81], ["Ga", -2.52, -1.5, -1.7], ["Ga", -0.04, 2.93, -1.7], ["Ga", 2.56, -1.43, -1.7]], "+1, not settled": [["O", -1.7, 0.11, -0.84], ["O", 0.88, -1.6, -0.82], ["O", 1.07, 1.5, -0.86], ["O", -0.68, -1.36, 1.45], ["O", 1.56, 0.04, 1.43], ["O", -0.74, 1.35, 1.46], ["Ga", 0.05, 0.02, 2.92], ["Ga", -2.5, 1.52, 0.64], ["Ga", 0.07, -2.94, 0.61], ["Ga", 2.6, 1.48, 0.59], ["O", -1.44, -2.86, -0.82], ["O", -1.68, 2.74, -0.81], ["Ga", -2.47, -1.48, -1.7], ["Ga", 0.05, 2.92, -1.67], ["Ga", 2.59, -1.42, -1.68], ["O", 3.31, 0.15, -0.82]]}}}, "notes": {"on all the methods": ["Charges from +2 to 0 were calculated, in a supercell of 80 atoms whose images lie 10.0 Å apart. There, at one mean-value k-point, away from Γ, VASP relaxed 18 defect structures with PBEsol, and then, with r²SCAN, the best at each charge that the defect held. A relaxation stops, often at its first step in the second functional, once it is predicted to gain under 4 meV more in the first or 8 meV in the second (16 after its first step), and that gain is counted. One that runs out of steps may have up to 50 meV left. The size correction (after Kumagai and Oba) uses a static permittivity of 12.3 to 18.1 by axis. Of the structures in PBEsol, 4 began from random distortions, at a charge of +2. Where PBEsol left other forms near the best there, the lowest few were relaxed in r²SCAN too. That stage found no clearly lower state that is counted.", "Only the nearest neighbours are listed, so longer bonds may be left out.", "Every value leaves out spin–orbit coupling, which in r²SCAN hardly changes the host's gap.", "The host was relaxed with its symmetry kept. On a coarser k-mesh that both codes took, VASP's gap with the supercell's PAW files differs from our DFT code's in HSE06 by −0.019 eV (−0.4%), and in DD-RSH-CAM by −0.041 eV (−0.7%). The conduction-band bottom is set by our DFT code's gap, so depths below it from VASP's cells would change by as much against VASP's own.", "DD-RSH-CAM's share of exact exchange comes from the electronic permittivity in r²SCAN, and wasn't made self-consistent. Fitted to the screening in the random-phase approximation on r²SCAN's bands, its inverse range is 1.53 Å⁻¹.", "The search can still miss a lower structure. In 91 settled defects of a random sample, twelve further random starting structures at each charge that they held lowered the least energy at some Fermi level by over 0.1 eV in 11, in r²SCAN's first supercell. The median of those falls was 0.4 eV (17% of the gap), and the largest 1.9 eV. Counting unstable charges too, 27 of 424 states fell by over 0.1 eV. This record's values include no such further random structures.", "To scale any error here, 0.1 eV is 2.2% of this crystal's gap in HSE06. The tests and other runs of ours that the methods' notes cite mostly used earlier builds of the programs."], "on r²SCAN": ["Aligned by the mean electrostatic potential, HSE06's valence-band top lies 0.80 eV below r²SCAN's, and its conduction-band bottom 0.29 eV above r²SCAN's, whose gap is 3.54 eV with the supercell's settings. Unless it is said below, a deep level stays put while those edges move, so its depth changes by that edge's shift.", "With r²SCAN, VASP also relaxed the states that are stable or nearly so in a larger supercell, of 190 atoms whose images lie 13.3 Å apart, and corrected them likewise. That changed their energies by +0.02 eV at +2 and +0.02 eV at +1 with the electron trapped. The results include those changes, while the structures and the relaxation that follows a capture are the first cell's. Any other charge takes the change of the nearest one that was repeated without a trapped carrier. Counting from the valence-band top, the first cell alone gave (+2/+1) at 3.38 eV; (+1/0) not settled. Not all of that is settled.", "It isn't known whether the defect can turn negative.", "At a charge of +2, it has 6 O at 1.90 to 2.09 Å, where Ga had 6 O at 1.93 to 2.07 Å. At a charge of +1 the defect has the localised electron. 78% of its orbital is on one Nb. The Nb's 6 bonds to O, of 1.90 to 2.09 Å, lengthen by between 0.00 and 0.12 Å.", "The following capture's numbers are only for information, and aren't settled, since the energy of one of its two charges isn't. At a charge of +1 the defect can capture a hole from the valence-band top, which frees 3.38 eV. The atoms then move, by 1.5 amu^½ Å in mass-weighted distance, and give 1.00 eV to phonons, so the emission peaks at 2.37 eV. Of that relaxation, 0.41 eV is the correction for the cell's size, mostly for the ions' polarisation beyond it. The motion and its forces are only those within the cell. By the forces that set off that motion, the phonons' mean energy is 76 meV, and so the Huang–Rhys factor is 13. That makes the band 0.65 eV wide at half its height in the cold, and 0.69 eV at 300 K. The two states' parabolas cross 1.4 eV up, which is the classical barrier to capture without light. Any error in HSE06's gap passes into these energies.", "Where Nb has a partly filled d or f shell, its levels are less sure, since r²SCAN misplaces such a shell.", "These further numbers aren't settled. By r²SCAN's own states, at +2, +1 and 0, without the trapped one, (+1/0) lies 0.06 eV inside the conduction band.", "At a charge of +1 the electron settles deeply on Nb, whose empty levels r²SCAN may put far too low, so that charge's energy and levels aren't settled. Whether a charge more negative than +1 is stable isn't known, since that turns on an energy that this method can't give.", "These numbers aren't settled, and are only for information. With the Fermi level at the valence-band top, the formation energy came out at −2.63 eV at a charge of +1 and 1.99 eV or less at 0. A bound isn't a run's energy, but that of the next charge with a weakly bound carrier added. A localised carrier's energy is from an orbital of the distorted cell without it, and moves with its band edge from r²SCAN to HSE06. Counted from the valence-band top, the runs put the level (+2/+1) at 3.38 eV.", "O₂ is taken as no richer than at 1000 K and 1 bar, and all else is at 0 K. With the Fermi level less than 3.00 eV above the valence-band top its energy is below zero, so it would form until it had pushed the Fermi level back.", "HSE06 often makes so wide a gap too narrow, by a few tenths of an eV or, in the widest, by over 2 eV, so levels may lie further from one edge or both than is given, and one just inside the true gap may be missed. The edges' error also passes into the formation energies of charged states, and of those with a shallow or localised carrier.", "The chemical potentials rest on energies at 0 K in r²SCAN, by our DFT code, of the elements, the host and any competing phases, each relaxed within its symmetry and searched for lower magnetic states in small cells. Those phases were picked from lists of known and predicted crystals by earlier calculations and learned potentials' estimates, so one may have been missed. Unmeasured cells that seem to be only the host with a little of the guest weren't counted.", "The potentials depend on a compound of which our lists have no measured structure. If it isn't really so stable, the defect would usually cost less.", "By these energies, which may misrank them, this crystal lies at least 17 meV per atom above another form of its formula. Competing phases that are at least four fifths that formula were raised by as much for that part of their atoms, or that difference would count many times over."], "on HSE06": ["Our DFT code then relaxed the perfect cell and four of the defect's structures in HSE06, on the same lattice. The perfect cell's atoms hardly moved. The valence-band top and the gap of 4.64 eV are HSE06's by our DFT code for the crystal's own cell, whose atoms were relaxed likewise, but on a k-mesh and with its symmetry kept. That hardly changed the gap.", "At each structure's end our DFT code searched for a lower electronic state, with the net spin free. The atoms were held in that search, so it can miss a state that is lower only once they have moved. For the states that count it found none more than 0.03 eV lower.", "With r²SCAN, VASP also relaxed the states that are stable or nearly so in a larger supercell, of 190 atoms whose images lie 13.3 Å apart, and corrected them likewise. That changed their energies by +0.02 eV at +2 and +0.02 eV at +1. HSE06 wasn't run in that cell, and its energies at those charges are given the same changes. Any other charge takes the change of the nearest one that was repeated without a trapped carrier. Where its own electron is spread and not trapped, that state takes the change of the one without it.", "As the Fermi level rises through the gap, the defect's charge goes from +2 to +1, then 0. (+2/+1) lies 3.76 eV above the valence-band top and 0.88 eV below the conduction-band bottom. (+1/0) lies 4.61 eV above the valence-band top and 0.03 eV below the conduction-band bottom. No negative state was found to be stable in the gap.", "Counting from the valence-band top, the study from r²SCAN's energies, in the same gap, has (+2/+1) at 3.38 eV; (+1/0) not settled. That study's energy at a charge of +1 isn't plain r²SCAN's, whose self-interaction tends to spread a carrier. The trapped electron's energy is taken from its orbital, as calculated in the same structure without that carrier. Not all of that study's levels are settled.", "At a charge of +2, it has 6 O at 1.89 to 2.08 Å, where Ga had 6 O at 1.93 to 2.07 Å. At a charge of +1, with one unpaired electron and 77% of the atoms' spin on one Nb, it has 6 O at 1.90 to 2.12 Å, where Ga had 6 O at 1.93 to 2.07 Å. At a charge of 0, with two unpaired electrons and 76% of the atoms' spin on one Nb, it has 6 O at 2.07 to 2.14 Å, where Ga had 6 O at 1.93 to 2.07 Å.", "The defect's own relaxation in HSE06 gained 0.03 eV at +2, 0.01 eV at +1 and 0.01 eV at 0. With self-interaction taken out, the study in r²SCAN traps an electron 1.26 eV from the conduction-band bottom, at a charge of +1. Methods can differ by half an eV or more on such a carrier, even on one structure.", "At a charge of +1 the defect can capture a hole from the valence-band top, which frees 3.76 eV. The atoms then move, by 1.6 amu^½ Å in mass-weighted distance, and give 1.12 eV to phonons, so the emission peaks at 2.64 eV. Of that relaxation, 0.40 eV is the correction for the cell's size, mostly for the ions' polarisation beyond it. The motion and its forces are only those within the cell. By the forces that set off that motion, the phonons' mean energy is 78 meV, and so the Huang–Rhys factor is 14. That makes the band 0.69 eV wide at half its height in the cold, and 0.73 eV at 300 K. The two states' parabolas cross 1.6 eV up, which is the classical barrier to capture without light. Any error in HSE06's gap passes into these energies. Stiff modes rule the phonons' mean energy, so the Huang–Rhys factor is a lower bound. This isn't the light of a transition within Nb's own d or f shells, which wasn't calculated. This hybrid's light, as it's calculated here, wasn't checked against measurement.", "Where Nb has a partly filled d or f shell, its levels are less sure, since its starting structures and spins come from semilocal functionals, and a hybrid too can misplace such a shell. No run was made at a negative charge, since the search stops where PBEsol shows no level of the defect's own for more electrons, so such a state isn't ruled out.", "HSE06 often makes so wide a gap too narrow, by a few tenths of an eV or, in the widest, by over 2 eV, so levels may lie further from one edge or both than is given, and one just inside the true gap may be missed."], "on DD-RSH-CAM": ["Our DFT code then relaxed the perfect cell and four of the defect's structures in DD-RSH-CAM, on the same lattice. The perfect cell's atoms moved by up to 0.01 Å, which gained 0.00 eV, and the defect's structures were given the same moves beforehand. The valence-band top and the gap of 5.89 eV are DD-RSH-CAM's by our DFT code for the crystal's own cell, whose atoms were relaxed likewise, but on a k-mesh and with its symmetry kept. That hardly changed the gap. DD-RSH-CAM's share of exact exchange falls from 100% at short range to 25% at long range, which is the inverse of the crystal's electronic permittivity, and is half way between at 0.3 Å.", "At each structure's end our DFT code searched for a lower electronic state, with the net spin free. The atoms were held in that search, so it can miss a state that is lower only once they have moved. For the states that count it found none more than 0.03 eV lower.", "With r²SCAN, VASP also relaxed the states that are stable or nearly so in a larger supercell, of 190 atoms whose images lie 13.3 Å apart, and corrected them likewise. That changed their energies by +0.02 eV at +2 and +0.02 eV at +1. DD-RSH-CAM wasn't run in that cell, and its energies at those charges are given the same changes. Any other charge takes the change of the nearest one that was repeated without a trapped carrier. Where its own electron is spread and not trapped, that state takes the change of the one without it.", "As the Fermi level rises through the gap, the defect's charge goes from +2 to +1, then 0. (+2/+1) lies 4.49 eV above the valence-band top and 1.40 eV below the conduction-band bottom. (+1/0) lies 5.37 eV above the valence-band top and 0.52 eV below the conduction-band bottom. No negative state was found to be stable in the gap.", "Counting from the valence-band top, the study from r²SCAN's energies, in HSE06's gap of 4.6 eV, has (+2/+1) at 3.38 eV; (+1/0) not settled. That puts (+2/+1) 1.26 eV below HSE06's conduction-band bottom. That study's energy at a charge of +1 isn't plain r²SCAN's, whose self-interaction tends to spread a carrier. The trapped electron's energy is taken from its orbital, as calculated in the same structure without that carrier. Not all of that study's levels are settled.", "At a charge of +2, it has 6 O at 1.88 to 2.07 Å, where Ga had 6 O at 1.93 to 2.07 Å. At a charge of +1, with one unpaired electron and 78% of the atoms' spin on one Nb, it has 6 O at 1.90 to 2.11 Å, where Ga had 6 O at 1.93 to 2.07 Å. At a charge of 0, with two unpaired electrons and 78% of the atoms' spin on one Nb, it has 6 O at 2.08 to 2.14 Å, where Ga had 6 O at 1.93 to 2.07 Å.", "The defect's own relaxation in DD-RSH-CAM gained 0.05 eV at +2, 0.03 eV at +1 and 0.01 eV at 0. With self-interaction taken out, the study in r²SCAN traps an electron 1.26 eV from the conduction-band bottom, at a charge of +1. Methods can differ by half an eV or more on such a carrier, even on one structure.", "At a charge of +1 the defect can capture a hole from the valence-band top, which frees 4.49 eV. The atoms then move, by 1.6 amu^½ Å in mass-weighted distance, and give 1.21 eV to phonons, so the emission peaks at 3.28 eV. Of that relaxation, 0.42 eV is the correction for the cell's size, mostly for the ions' polarisation beyond it. The motion and its forces are only those within the cell. By the forces that set off that motion, the phonons' mean energy is 79 meV, and so the Huang–Rhys factor is 15. That makes the band 0.73 eV wide at half its height in the cold, and 0.76 eV at 300 K. The two states' parabolas cross 2.2 eV up, which is the classical barrier to capture without light. Any error in DD-RSH-CAM's gap passes into these energies. Stiff modes rule the phonons' mean energy, so the Huang–Rhys factor is a lower bound. This isn't the light of a transition within Nb's own d or f shells, which wasn't calculated. This hybrid's light, as it's calculated here, wasn't checked against measurement.", "Where Nb has a partly filled d or f shell, its levels are less sure, since its starting structures and spins come from semilocal functionals, and a hybrid too can misplace such a shell. No run was made at a negative charge, since the search stops where PBEsol shows no level of the defect's own for more electrons, so such a state isn't ruled out.", "In our tests on oxides of Zn, Cd or main-group metals, DD-RSH-CAM's gap was usually wider than the measured one, in nine of them by 0.7 eV on average. So this gap may be too wide, and levels may lie nearer one edge or both than is given."]}, "run_times": ["HSE06 single point, with a search for lower states, in our DFT code, 2 runs (80 atoms): 212 to 263 s each on 8 vCPUs (AMD EPYC, Intel Xeon).", "HSE06 relaxation, with a search for lower states, in our DFT code, 5 runs (80 atoms): 111 to 2,255 s each on 8 vCPUs (AMD EPYC, Intel Xeon).", "HSE06 band edges of the host in our DFT code (10 atoms): 11 s on 16 vCPUs (AMD EPYC).", "HSE06 relaxation of the host's own cell in our DFT code (10 atoms): 19 s on 8 vCPUs (AMD EPYC).", "DD-RSH-CAM single point, with a search for lower states, in our DFT code, 2 runs (80 atoms): 341 to 403 s each on 8 vCPUs (AMD EPYC, Intel Xeon).", "DD-RSH-CAM relaxation, with a search for lower states, in our DFT code, 5 runs (80 atoms): 235 to 3,270 s each on 8 vCPUs (AMD EPYC, Intel Xeon).", "DD-RSH-CAM band edges of the host in our DFT code (10 atoms): 16 s on 16 vCPUs (AMD EPYC).", "DD-RSH-CAM relaxation of the host's own cell in our DFT code (10 atoms): 51 s on 8 vCPUs (AMD EPYC).", "DD-RSH-CAM band edges of the host in our DFT code (10 atoms): 34 s on 8 vCPUs (AMD EPYC).", "HSE06 single point of a reference in our DFT code, 2 runs (1 to 4 atoms): 20 to 37 s each on 8 vCPUs (AMD EPYC).", "r²SCAN single point, with a search for lower states, in our DFT code, 3 runs (80 atoms): 33 to 205 s each on 8 vCPUs (AMD EPYC, Intel Xeon).", "r²SCAN single point of a reference in our DFT code, 2 runs (1 to 4 atoms): 4 to 5 s each on 8 vCPUs (AMD EPYC)."]}